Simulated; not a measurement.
{"series": "Core levels after adsorption of benzotriazole on bare silicides and aluminides", "what_changes": "the compound", "about": "These values are gathered from the members' own records, and the series may have further members that aren't given here. A pair of members is compared in the methods that have both. The methods disagree on it if two put it in opposite orders, each by more than any stated margin, and it's otherwise too close to tell if one is within that margin. Signs are counted likewise. A percentage is null where the mean size is within the margin. Agreement between methods doesn't show that they're right.", "quantities": [{"quantity": "N 1s binding energy from the Fermi level, in eV", "methods_and_checks": ["Plane-wave PAW DFT in VASP 6.6.1, as the difference of total energies with and without a core hole, corrected on a surface for the hole's periodic images. Each functional takes the same structure, which r²SCAN+rVV10 in our DFT code relaxed, mostly from a learned potential's proposal. Each element's binding energies are tied to one measured line, so the functionals' agreement on their size shows little, and it's their changes between members that test them. The runs have a frozen core, and on our test molecules r²SCAN's 2p shifts of Al, Si, P and S were on average 6 to 7% larger than all-electron PySCF's, by up to 0.6 eV, and some metals' were off by as large a share or more. A small shift whose initial- and final-state parts nearly cancel can be off by a larger one. A member with unlike atoms of an element gives the sort that its note names. Unless the quantity names an element, that atom can be of another element from one member to the next, as the one that binds comes first. Outside metals each face has its own zero, its vacuum level, so a change of binding energy between faces includes that of their potentials, and spectra wouldn't show it as it stands. Members can differ in their site and coverage, and their own records have the known errors."], "members": [{"member": "bare C54-TiSi₂(001)", "note": "1s of N in benzotriazole, bonded to 2 N, and to Si of the surface; its sort is unchecked against measurements", "r²SCAN": 399.56, "RPBE": 399.52, "PBEsol": 399.7}, {"member": "bare CoSi₂(111), ending in a Si–Co–Si trilayer", "note": "1s of N in benzotriazole, bonded to 2 N, and to Co of the surface; its sort is unchecked against measurements", "r²SCAN": 400.53, "RPBE": 400.49, "PBEsol": 400.71}, {"member": "bare NiSi(010), in the setting Pnma, whose b is the shortest axis", "note": "1s of N in benzotriazole, bonded to 2 N, and to Si of the surface; its sort is unchecked against measurements", "r²SCAN": 399.46, "RPBE": 399.45, "PBEsol": 399.64}, {"member": "bare NiAl(110)", "note": "1s of N in benzotriazole, bonded to 2 N, and to Ni of the surface; its sort is unchecked against measurements", "r²SCAN": 400.23, "RPBE": 400.19, "PBEsol": 400.41}, {"member": "bare RuAl(110)", "note": "1s of N in benzotriazole, bonded to C and N, and to Ru of the surface; its sort is unchecked against measurements", "r²SCAN": 399.32, "RPBE": 399.31, "PBEsol": 399.51}]}, {"quantity": "shift from free benzotriazole's N bonded to 2 N, in eV", "methods_and_checks": ["Plane-wave PAW DFT in VASP 6.6.1, as the difference of total energies with and without a core hole, corrected on a surface for the hole's periodic images. Each functional takes the same structure, which r²SCAN+rVV10 in our DFT code relaxed, mostly from a learned potential's proposal. Each element's binding energies are tied to one measured line, so the functionals' agreement on their size shows little, and it's their changes between members that test them. The runs have a frozen core, and on our test molecules r²SCAN's 2p shifts of Al, Si, P and S were on average 6 to 7% larger than all-electron PySCF's, by up to 0.6 eV, and some metals' were off by as large a share or more. A small shift whose initial- and final-state parts nearly cancel can be off by a larger one. A member with unlike atoms of an element gives the sort that its note names. Unless the quantity names an element, that atom can be of another element from one member to the next, as the one that binds comes first. Outside metals each face has its own zero, its vacuum level, so a change of binding energy between faces includes that of their potentials, and spectra wouldn't show it as it stands. Members can differ in their site and coverage, and their own records have the known errors."], "members": [{"member": "bare C54-TiSi₂(001)", "note": "1s of N in benzotriazole, bonded to 2 N, and to Si of the surface; counted from free benzotriazole's N bonded to 2 N; its sort is unchecked against measurements", "r²SCAN": -2.83, "RPBE": -2.82, "PBEsol": -2.68}, {"member": "bare CoSi₂(111), ending in a Si–Co–Si trilayer", "note": "1s of N in benzotriazole, bonded to 2 N, and to Co of the surface; counted from free benzotriazole's N bonded to 2 N; its sort is unchecked against measurements", "r²SCAN": -0.33, "RPBE": -0.45, "PBEsol": -0.31}, {"member": "bare NiSi(010), in the setting Pnma, whose b is the shortest axis", "note": "1s of N in benzotriazole, bonded to 2 N, and to Si of the surface; counted from free benzotriazole's N bonded to 2 N; its sort is unchecked against measurements", "r²SCAN": -1.97, "RPBE": -2.01, "PBEsol": -1.85}, {"member": "bare NiAl(110)", "note": "1s of N in benzotriazole, bonded to 2 N, and to Ni of the surface; counted from free benzotriazole's N bonded to 2 N; its sort is unchecked against measurements", "r²SCAN": -1.1, "RPBE": -1.19, "PBEsol": -1.0}, {"member": "bare RuAl(110)", "note": "1s of N in benzotriazole, bonded to 2 N, and to Ru of the surface; counted from free benzotriazole's N bonded to 2 N; its sort is unchecked against measurements", "r²SCAN": -1.86, "RPBE": -1.84, "PBEsol": -1.66}], "agreement": {"margin": 0.1, "all methods": {"on_each_member's_sign": {"agree": 5, "disagree": 0}, "on_each_pair's_order": {"agree": 10, "disagree": 0}}, "RPBE against r²SCAN": {"on_each_member's_sign": {"agree": 5, "disagree": 0}, "on_each_pair's_order": {"agree": 10, "disagree": 0}, "mean_difference": -0.044, "mean_absolute_difference_as_percent_of_the_mean_size": 3.5, "mean_absolute_difference_in_changes_between_members_as_percent_of_their_mean_size": 6.5}, "PBEsol against r²SCAN": {"on_each_member's_sign": {"agree": 5, "disagree": 0}, "on_each_pair's_order": {"agree": 10, "disagree": 0}, "mean_difference": 0.118, "mean_absolute_difference_as_percent_of_the_mean_size": 7.3, "mean_absolute_difference_in_changes_between_members_as_percent_of_their_mean_size": 7.0}}}, {"quantity": "C 1s binding energy from the Fermi level, in eV", "methods_and_checks": ["Plane-wave PAW DFT in VASP 6.6.1, as the difference of total energies with and without a core hole, corrected on a surface for the hole's periodic images. Each functional takes the same structure, which r²SCAN+rVV10 in our DFT code relaxed, mostly from a learned potential's proposal. Each element's binding energies are tied to one measured line, so the functionals' agreement on their size shows little, and it's their changes between members that test them. The runs have a frozen core, and on our test molecules r²SCAN's 2p shifts of Al, Si, P and S were on average 6 to 7% larger than all-electron PySCF's, by up to 0.6 eV, and some metals' were off by as large a share or more. A small shift whose initial- and final-state parts nearly cancel can be off by a larger one. A member with unlike atoms of an element gives the sort that its note names. Unless the quantity names an element, that atom can be of another element from one member to the next, as the one that binds comes first. Outside metals each face has its own zero, its vacuum level, so a change of binding energy between faces includes that of their potentials, and spectra wouldn't show it as it stands. Members can differ in their site and coverage, and their own records have the known errors."], "members": [{"member": "bare C54-TiSi₂(001)", "note": "1s of C in benzotriazole, bonded to 2 C and N; its sort is unchecked against measurements", "r²SCAN": 285.73, "RPBE": 285.62, "PBEsol": 285.76}, {"member": "bare CoSi₂(111), ending in a Si–Co–Si trilayer", "note": "1s of C in benzotriazole, bonded to N and 2 C; its sort is unchecked against measurements", "r²SCAN": 286.08, "RPBE": 285.98, "PBEsol": 286.12}, {"member": "bare NiSi(010), in the setting Pnma, whose b is the shortest axis", "note": "1s of C in benzotriazole, bonded to 2 C and N; its sort is unchecked against measurements", "r²SCAN": 285.53, "RPBE": 285.47, "PBEsol": 285.6}, {"member": "bare NiAl(110)", "note": "1s of C in benzotriazole, bonded to N and 2 C; the mean of 1 at 285.99 and 1 at 286.38 in r²SCAN; its sort is unchecked against measurements", "r²SCAN": 286.18, "RPBE": 286.08, "PBEsol": 286.22}, {"member": "bare RuAl(110)", "note": "1s of C in benzotriazole, bonded to H and 2 C, and to Ru of the surface; its sort is unchecked against measurements", "r²SCAN": 284.4, "RPBE": 284.42, "PBEsol": 284.53}]}, {"quantity": "shift from free benzotriazole's C bonded to N and 2 C, in eV", "methods_and_checks": ["Plane-wave PAW DFT in VASP 6.6.1, as the difference of total energies with and without a core hole, corrected on a surface for the hole's periodic images. Each functional takes the same structure, which r²SCAN+rVV10 in our DFT code relaxed, mostly from a learned potential's proposal. Each element's binding energies are tied to one measured line, so the functionals' agreement on their size shows little, and it's their changes between members that test them. The runs have a frozen core, and on our test molecules r²SCAN's 2p shifts of Al, Si, P and S were on average 6 to 7% larger than all-electron PySCF's, by up to 0.6 eV, and some metals' were off by as large a share or more. A small shift whose initial- and final-state parts nearly cancel can be off by a larger one. A member with unlike atoms of an element gives the sort that its note names. Unless the quantity names an element, that atom can be of another element from one member to the next, as the one that binds comes first. Outside metals each face has its own zero, its vacuum level, so a change of binding energy between faces includes that of their potentials, and spectra wouldn't show it as it stands. Members can differ in their site and coverage, and their own records have the known errors."], "members": [{"member": "bare C54-TiSi₂(001)", "note": "1s of C in benzotriazole, bonded to 2 C and N; counted from free benzotriazole's C bonded to N and 2 C (the one at 291.17 eV in r²SCAN, 1.38, 1.40 and 1.41 Å from its heavy neighbours); its sort is unchecked against measurements. Of its like atoms that share a line, only the one with the hole gives the shift. They differ in the gas, so a step to another member can include a change of atom.", "r²SCAN": -1.68, "RPBE": -1.76, "PBEsol": -1.68}, {"member": "bare CoSi₂(111), ending in a Si–Co–Si trilayer", "note": "1s of C in benzotriazole, bonded to N and 2 C; counted from free benzotriazole's C bonded to N and 2 C (the one at 291.17 eV in r²SCAN, 1.38, 1.40 and 1.41 Å from its heavy neighbours); its sort is unchecked against measurements. Of its like atoms that share a line, only the one with the hole gives the shift. They differ in the gas, so a step to another member can include a change of atom.", "r²SCAN": 0.2, "RPBE": 0.0, "PBEsol": 0.04}, {"member": "bare NiSi(010), in the setting Pnma, whose b is the shortest axis", "note": "1s of C in benzotriazole, bonded to 2 C and N; counted from free benzotriazole's C bonded to N and 2 C (the one at 291.17 eV in r²SCAN, 1.38, 1.40 and 1.41 Å from its heavy neighbours); its sort is unchecked against measurements. Of its like atoms that share a line, only the one with the hole gives the shift. They differ in the gas, so a step to another member can include a change of atom.", "r²SCAN": -0.92, "RPBE": -1.03, "PBEsol": -0.96}, {"member": "bare NiAl(110)", "note": "1s of C in benzotriazole, bonded to N and 2 C; the mean of 1 at -0.36 and 1 at -0.58 in r²SCAN; counted from free benzotriazole's C bonded to N and 2 C (the one at 291.17 eV in r²SCAN, 1.38, 1.40 and 1.41 Å from its heavy neighbours) and free benzotriazole's C bonded to N and 2 C (the one at 291.79 eV in r²SCAN, 1.36, 1.39 and 1.41 Å from its heavy neighbours); its sort is unchecked against measurements", "r²SCAN": -0.47, "RPBE": -0.65, "PBEsol": -0.55}, {"member": "bare RuAl(110)", "note": "1s of C in benzotriazole, bonded to N and 2 C; the mean of 1 at -1.47 and 1 at -1.60 in r²SCAN; counted from free benzotriazole's C bonded to N and 2 C (the one at 291.17 eV in r²SCAN, 1.38, 1.40 and 1.41 Å from its heavy neighbours) and free benzotriazole's C bonded to N and 2 C (the one at 291.79 eV in r²SCAN, 1.36, 1.39 and 1.41 Å from its heavy neighbours); its sort is unchecked against measurements", "r²SCAN": -1.53, "RPBE": -1.6, "PBEsol": -1.47}], "agreement": {"margin": 0.1, "all methods": {"on_each_member's_sign": {"agree": 4, "disagree": 0, "too_close_to_tell": 1}, "on_each_pair's_order": {"agree": 10, "disagree": 0}}, "RPBE against r²SCAN": {"on_each_member's_sign": {"agree": 4, "disagree": 0, "too_close_to_tell": 1}, "on_each_pair's_order": {"agree": 10, "disagree": 0}, "mean_difference": -0.128, "mean_absolute_difference_as_percent_of_the_mean_size": 13.3, "mean_absolute_difference_in_changes_between_members_as_percent_of_their_mean_size": 7.5}, "PBEsol against r²SCAN": {"on_each_member's_sign": {"agree": 4, "disagree": 0, "too_close_to_tell": 1}, "on_each_pair's_order": {"agree": 10, "disagree": 0}, "mean_difference": -0.044, "mean_absolute_difference_as_percent_of_the_mean_size": 7.1, "mean_absolute_difference_in_changes_between_members_as_percent_of_their_mean_size": 10.8}}}, {"quantity": "shift from free benzotriazole's N bonded to N and C, in eV", "methods_and_checks": ["Plane-wave PAW DFT in VASP 6.6.1, as the difference of total energies with and without a core hole, corrected on a surface for the hole's periodic images. Each functional takes the same structure, which r²SCAN+rVV10 in our DFT code relaxed, mostly from a learned potential's proposal. Each element's binding energies are tied to one measured line, so the functionals' agreement on their size shows little, and it's their changes between members that test them. The runs have a frozen core, and on our test molecules r²SCAN's 2p shifts of Al, Si, P and S were on average 6 to 7% larger than all-electron PySCF's, by up to 0.6 eV, and some metals' were off by as large a share or more. A small shift whose initial- and final-state parts nearly cancel can be off by a larger one. A member with unlike atoms of an element gives the sort that its note names. Unless the quantity names an element, that atom can be of another element from one member to the next, as the one that binds comes first. Outside metals each face has its own zero, its vacuum level, so a change of binding energy between faces includes that of their potentials, and spectra wouldn't show it as it stands. Members can differ in their site and coverage, and their own records have the known errors."], "members": [{"member": "bare C54-TiSi₂(001)", "note": "1s of N in benzotriazole, bonded to C and N, and to Ti of the surface; counted from free benzotriazole's N bonded to N and C; its sort is unchecked against measurements", "r²SCAN": -2.39, "RPBE": -2.36, "PBEsol": -2.2}, {"member": "bare CoSi₂(111), ending in a Si–Co–Si trilayer", "note": "1s of N in benzotriazole, bonded to N and C, and to Si of the surface; counted from free benzotriazole's N bonded to N and C; its sort is unchecked against measurements", "r²SCAN": 0.12, "RPBE": -0.03, "PBEsol": 0.07}, {"member": "bare NiSi(010), in the setting Pnma, whose b is the shortest axis", "note": "1s of N in benzotriazole, bonded to C and N, and to Si of the surface; counted from free benzotriazole's N bonded to N and C; its sort is unchecked against measurements", "r²SCAN": -1.33, "RPBE": -1.37, "PBEsol": -1.22}, {"member": "bare NiAl(110)", "note": "1s of N in benzotriazole, bonded to N and C, and to Al of the surface; counted from free benzotriazole's N bonded to N and C; its sort is unchecked against measurements", "r²SCAN": -0.83, "RPBE": -0.94, "PBEsol": -0.78}, {"member": "bare RuAl(110)", "note": "1s of N in benzotriazole, bonded to C and N, and to Ru of the surface; counted from free benzotriazole's N bonded to N and C; its sort is unchecked against measurements", "r²SCAN": -1.12, "RPBE": -1.15, "PBEsol": -0.96}], "agreement": {"margin": 0.1, "all methods": {"on_each_member's_sign": {"agree": 4, "disagree": 0, "too_close_to_tell": 1}, "on_each_pair's_order": {"agree": 10, "disagree": 0}}, "RPBE against r²SCAN": {"on_each_member's_sign": {"agree": 4, "disagree": 0, "too_close_to_tell": 1}, "on_each_pair's_order": {"agree": 10, "disagree": 0}, "mean_difference": -0.06, "mean_absolute_difference_as_percent_of_the_mean_size": 6.2, "mean_absolute_difference_in_changes_between_members_as_percent_of_their_mean_size": 8.0}, "PBEsol against r²SCAN": {"on_each_member's_sign": {"agree": 4, "disagree": 0, "too_close_to_tell": 1}, "on_each_pair's_order": {"agree": 10, "disagree": 0}, "mean_difference": 0.092, "mean_absolute_difference_as_percent_of_the_mean_size": 9.7, "mean_absolute_difference_in_changes_between_members_as_percent_of_their_mean_size": 10.7}}}, {"quantity": "shift from free benzotriazole's N bonded to H, C and N, in eV", "methods_and_checks": ["Plane-wave PAW DFT in VASP 6.6.1, as the difference of total energies with and without a core hole, corrected on a surface for the hole's periodic images. Each functional takes the same structure, which r²SCAN+rVV10 in our DFT code relaxed, mostly from a learned potential's proposal. Each element's binding energies are tied to one measured line, so the functionals' agreement on their size shows little, and it's their changes between members that test them. The runs have a frozen core, and on our test molecules r²SCAN's 2p shifts of Al, Si, P and S were on average 6 to 7% larger than all-electron PySCF's, by up to 0.6 eV, and some metals' were off by as large a share or more. A small shift whose initial- and final-state parts nearly cancel can be off by a larger one. A member with unlike atoms of an element gives the sort that its note names. Unless the quantity names an element, that atom can be of another element from one member to the next, as the one that binds comes first. Outside metals each face has its own zero, its vacuum level, so a change of binding energy between faces includes that of their potentials, and spectra wouldn't show it as it stands. Members can differ in their site and coverage, and their own records have the known errors."], "members": [{"member": "bare C54-TiSi₂(001)", "note": "1s of N in benzotriazole, bonded to H, C and N, and to Ti of the surface; counted from free benzotriazole's N bonded to H, C and N; its sort is unchecked against measurements", "r²SCAN": -2.46, "RPBE": -2.48, "PBEsol": -2.36}, {"member": "bare CoSi₂(111), ending in a Si–Co–Si trilayer", "note": "1s of N in benzotriazole, bonded to H, N and C; counted from free benzotriazole's N bonded to H, C and N; its sort is unchecked against measurements", "r²SCAN": -0.43, "RPBE": -0.58, "PBEsol": -0.53}, {"member": "bare NiSi(010), in the setting Pnma, whose b is the shortest axis", "note": "1s of N in benzotriazole, bonded to H, C and N, and to Ni of the surface; counted from free benzotriazole's N bonded to H, C and N; its sort is unchecked against measurements", "r²SCAN": -1.81, "RPBE": -1.84, "PBEsol": -1.72}, {"member": "bare NiAl(110)", "note": "1s of N in benzotriazole, bonded to H, N and C; counted from free benzotriazole's N bonded to H, C and N; its sort is unchecked against measurements", "r²SCAN": -1.02, "RPBE": -1.17, "PBEsol": -1.06}, {"member": "bare RuAl(110)", "note": "1s of N in benzotriazole, bonded to H, C and N; counted from free benzotriazole's N bonded to H, C and N; its sort is unchecked against measurements", "r²SCAN": -2.01, "RPBE": -2.06, "PBEsol": -1.93}], "agreement": {"margin": 0.1, "all methods": {"on_each_member's_sign": {"agree": 5, "disagree": 0}, "on_each_pair's_order": {"agree": 10, "disagree": 0}}, "RPBE against r²SCAN": {"on_each_member's_sign": {"agree": 5, "disagree": 0}, "on_each_pair's_order": {"agree": 10, "disagree": 0}, "mean_difference": -0.08, "mean_absolute_difference_as_percent_of_the_mean_size": 5.2, "mean_absolute_difference_in_changes_between_members_as_percent_of_their_mean_size": 7.5}, "PBEsol against r²SCAN": {"on_each_member's_sign": {"agree": 5, "disagree": 0}, "on_each_pair's_order": {"agree": 10, "disagree": 0}, "mean_difference": 0.026, "mean_absolute_difference_as_percent_of_the_mean_size": 5.3, "mean_absolute_difference_in_changes_between_members_as_percent_of_their_mean_size": 10.5}}}, {"quantity": "shift from free benzotriazole's C bonded to H and 2 C, in eV", "methods_and_checks": ["Plane-wave PAW DFT in VASP 6.6.1, as the difference of total energies with and without a core hole, corrected on a surface for the hole's periodic images. Each functional takes the same structure, which r²SCAN+rVV10 in our DFT code relaxed, mostly from a learned potential's proposal. Each element's binding energies are tied to one measured line, so the functionals' agreement on their size shows little, and it's their changes between members that test them. The runs have a frozen core, and on our test molecules r²SCAN's 2p shifts of Al, Si, P and S were on average 6 to 7% larger than all-electron PySCF's, by up to 0.6 eV, and some metals' were off by as large a share or more. A small shift whose initial- and final-state parts nearly cancel can be off by a larger one. A member with unlike atoms of an element gives the sort that its note names. Unless the quantity names an element, that atom can be of another element from one member to the next, as the one that binds comes first. Outside metals each face has its own zero, its vacuum level, so a change of binding energy between faces includes that of their potentials, and spectra wouldn't show it as it stands. Members can differ in their site and coverage, and their own records have the known errors."], "members": [{"member": "bare C54-TiSi₂(001)", "note": "1s of C in benzotriazole, bonded to H and 2 C; counted from free benzotriazole's C bonded to H and 2 C (the one at 290.48 eV in r²SCAN, 1.38 and 1.41 Å from its heavy neighbours); its sort is unchecked against measurements. Of its like atoms that share a line, only the one with the hole gives the shift. They differ in the gas, so a step to another member can include a change of atom.", "r²SCAN": -1.88, "RPBE": -1.95, "PBEsol": -1.9}, {"member": "bare CoSi₂(111), ending in a Si–Co–Si trilayer", "note": "1s of C in benzotriazole, bonded to H and 2 C; counted from free benzotriazole's C bonded to H and 2 C (the mean of 4 such atoms, at 290.61 eV in r²SCAN, which lie from 290.48 to 290.77); its sort is unchecked against measurements", "r²SCAN": -0.71, "RPBE": -0.88, "PBEsol": -0.83}, {"member": "bare NiSi(010), in the setting Pnma, whose b is the shortest axis", "note": "1s of C in benzotriazole, bonded to H and 2 C; counted from free benzotriazole's C bonded to H and 2 C (the one at 290.48 eV in r²SCAN, 1.38 and 1.41 Å from its heavy neighbours); its sort is unchecked against measurements. Of its like atoms that share a line, only the one with the hole gives the shift. They differ in the gas, so a step to another member can include a change of atom.", "r²SCAN": -1.25, "RPBE": -1.35, "PBEsol": -1.29}, {"member": "bare NiAl(110)", "note": "1s of C in benzotriazole, bonded to H and 2 C; counted from free benzotriazole's C bonded to H and 2 C (the mean of 4 such atoms, at 290.61 eV in r²SCAN, which lie from 290.48 to 290.77); its sort is unchecked against measurements", "r²SCAN": -1.26, "RPBE": -1.42, "PBEsol": -1.32}, {"member": "bare RuAl(110)", "note": "1s of C in benzotriazole, bonded to H and 2 C, and to Ru of the surface; counted from free benzotriazole's C bonded to H and 2 C (the mean of 4 such atoms, at 290.61 eV in r²SCAN, which lie from 290.48 to 290.77); its sort is unchecked against measurements", "r²SCAN": -1.47, "RPBE": -1.49, "PBEsol": -1.36}], "agreement": {"margin": 0.1, "all methods": {"on_each_member's_sign": {"agree": 5, "disagree": 0}, "on_each_pair's_order": {"agree": 7, "disagree": 0, "too_close_to_tell": 3}}, "RPBE against r²SCAN": {"on_each_member's_sign": {"agree": 5, "disagree": 0}, "on_each_pair's_order": {"agree": 8, "disagree": 0, "too_close_to_tell": 2}, "mean_difference": -0.104, "mean_absolute_difference_as_percent_of_the_mean_size": 7.9, "mean_absolute_difference_in_changes_between_members_as_percent_of_their_mean_size": 15.2}, "PBEsol against r²SCAN": {"on_each_member's_sign": {"agree": 5, "disagree": 0}, "on_each_pair's_order": {"agree": 7, "disagree": 0, "too_close_to_tell": 3}, "mean_difference": -0.026, "mean_absolute_difference_as_percent_of_the_mean_size": 5.3, "mean_absolute_difference_in_changes_between_members_as_percent_of_their_mean_size": 19.5}}}, {"quantity": "shift from the substrate's own line, of a surface atom that the species has changed, in eV", "methods_and_checks": ["Plane-wave PAW DFT in VASP 6.6.1, as the difference of total energies with and without a core hole, corrected on a surface for the hole's periodic images. Each functional takes the same structure, which r²SCAN+rVV10 in our DFT code relaxed, mostly from a learned potential's proposal. Each element's binding energies are tied to one measured line, so the functionals' agreement on their size shows little, and it's their changes between members that test them. The runs have a frozen core, and on our test molecules r²SCAN's 2p shifts of Al, Si, P and S were on average 6 to 7% larger than all-electron PySCF's, by up to 0.6 eV, and some metals' were off by as large a share or more. A small shift whose initial- and final-state parts nearly cancel can be off by a larger one. A member with unlike atoms of an element gives the sort that its note names. Unless the quantity names an element, that atom can be of another element from one member to the next, as the one that binds comes first. Outside metals each face has its own zero, its vacuum level, so a change of binding energy between faces includes that of their potentials, and spectra wouldn't show it as it stands. Members can differ in their site and coverage, and their own records have the known errors."], "members": [{"member": "bare C54-TiSi₂(001)", "note": "2p3/2 of surface Ti bonded to 8 Si, and to N of the species; its sort is unchecked against measurements", "r²SCAN": 0.61, "RPBE": 0.55, "PBEsol": 0.55}, {"member": "bare CoSi₂(111), ending in a Si–Co–Si trilayer", "note": "2p3/2 of surface Co bonded to 7 Si, and to N of the species; its sort is unchecked against measurements", "r²SCAN": 0.06, "RPBE": 0.05, "PBEsol": 0.07}, {"member": "bare NiSi(010), in the setting Pnma, whose b is the shortest axis", "note": "2p3/2 of surface Ni bonded to 4 Si, and to N of the species; its sort is unchecked against measurements", "r²SCAN": -0.83, "RPBE": -0.8, "PBEsol": -0.78}, {"member": "bare NiAl(110)", "note": "2p3/2 of surface Ni bonded to 6 Al and 3 Ni, and to N of the species; its sort is unchecked against measurements", "r²SCAN": -0.02, "RPBE": -0.04, "PBEsol": -0.03}, {"member": "bare RuAl(110)", "note": "3d5/2 of surface Ru bonded to 6 Al and 4 Ru, and to N of the species; its sort is unchecked against measurements", "r²SCAN": 0.17, "RPBE": 0.15, "PBEsol": 0.17}], "agreement": {"margin": 0.1, "all methods": {"on_each_member's_sign": {"agree": 3, "disagree": 0, "too_close_to_tell": 2}, "on_each_pair's_order": {"agree": 8, "disagree": 0, "too_close_to_tell": 2}}, "RPBE against r²SCAN": {"on_each_member's_sign": {"agree": 3, "disagree": 0, "too_close_to_tell": 2}, "on_each_pair's_order": {"agree": 8, "disagree": 0, "too_close_to_tell": 2}, "mean_difference": -0.016, "mean_absolute_difference_as_percent_of_the_mean_size": 8.3, "mean_absolute_difference_in_changes_between_members_as_percent_of_their_mean_size": 6.2}, "PBEsol against r²SCAN": {"on_each_member's_sign": {"agree": 3, "disagree": 0, "too_close_to_tell": 2}, "on_each_pair's_order": {"agree": 8, "disagree": 0, "too_close_to_tell": 2}, "mean_difference": -0.002, "mean_absolute_difference_as_percent_of_the_mean_size": 7.7, "mean_absolute_difference_in_changes_between_members_as_percent_of_their_mean_size": 7.8}}}]}